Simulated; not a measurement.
{"formula": "Ba2La4CuPtO10", "space_group": "Cmmm", "property": "lattice thermal conductivity", "of": {"temperature_K": 300}, "method": {"name": "the phonons' Boltzmann equation with three-phonon, four-phonon and isotope scattering but none by spins, and wave-like tunnelling between branches, on forces from r²SCAN", "program": "The DFT code, phono3py 4.13 and FourPhonon 1.3, with our own scripts for the force constants", "known_error": "In our test of r²SCAN near 300 K on 44 crystals that are bonded in three dimensions, it lay typically 13% above single crystals' measured values and 50% above polycrystals', and one in ten was off by a factor of 2. None of those was a metal or a magnet, or held hydrogen."}, "notes": ["The crystal is taken as perfectly ordered, and any mixing of its elements on one kind of site, as in a solid solution, would usually lower the conductivity, and greatly if their masses differ widely.", "The conductivity is a mean over directions, for the perfect lattice as it is at 0 K, whether or not that survives to this temperature.", "The force constants were fitted to the forces in 78 randomly displaced supercells, with Born charges found by perturbation theory with PBEsol+U, on the crystal as relaxed in that, with a U of 7 eV on Cu.", "The forces are those of the ferromagnetic state that was calculated, at 0 K. Heat that the spins carry is left out, and so is their scattering of phonons. That scattering would lower the lattice's part, above all where the spins are disordered. In our test at 300 K, MnF₂, MnO and MnTe, and NiO and Fe₂O₃ with a U, came out at 0.7 to 1.4 times their measured conductivities, but Cr₂O₃ at 3.4 times.", "The strongest bonds set the cubic forces' share, which says little of a loosely held atom.", "The carriers' medians are weighted by the heat that each mode carries, and that of the free path needn't be the product of the other two. These medians follow whichever modes still carry the heat, so more scattering can raise them.", "Branches are counted from the lowest at each wavevector.", "The phonons' mesh has 350 wavevectors, and a listed mode's share of the heat is that of all its equivalent wavevectors together. The modes nearest Γ also stand for the longer waves that the mesh misses, so their shares, and those of the lowest frequencies, depend on the mesh.", "Tunnelling between branches is in the conductivity, and is left out of the shares of the heat and of the medians.", "An element's sites are numbered in the order in which the structure lists them.", "The heat capacity and the diffusivity too are the vibrations' alone.", "Wavevectors q are in the reciprocal axes of the conventional cell.", "The values leave out spin–orbit coupling.", "The remaining notes are on the crystal's structure and ground state.", "r²SCAN binds monovalent Cu in oxides too weakly against divalent Cu and the metal, by about 0.1 eV for each Cu atom in our test against measurement. So it makes Cu₂O unstable against CuO and Cu, though the real one is stable.", "r²SCAN can choose the wrong magnetic order, or give one to a crystal that really has none."], "caution": "The crystal's structure or ground state is in some doubt; see the notes after the results.", "structure": {"cell": {"a": 9.699, "b": 9.761, "c": 5.899}, "sites": [["Ba", "4e", 0.25, 0.25, 0], ["La", "4h", 0.1725, 0, 0.5], ["La", "4j", 0, 0.3229, 0.5], ["Cu", "2a", 0, 0, 0], ["Pt", "2b", 0.5, 0, 0], ["O", "4f", 0.25, 0.25, 0.5], ["O", "8n", 0, 0.1374, 0.2391], ["O", "8o", 0.3561, 0, 0.2441]], "relaxed_in": "r²SCAN", "starting_structure": "a calculated one from the Materials Project"}, "values": {"conductivity_W_per_m_K": 2.6, "conductivity_by_axis_W_per_m_K": {"a": 2.4, "b": 2.4, "c": 2.9}, "isotopically_pure_conductivity_W_per_m_K": 2.6, "conductivity_in_100_nm_grains_W_per_m_K": 2.2, "conductivity_by_axis_within_one_100_nm_grain_W_per_m_K": {"a": 2.1, "b": 2.0, "c": 2.4}, "frequency_below_which_heat_is_carried_in_100_nm_grains_cm-1": {"50%": 78, "90%": 362}, "percent_of_heat_by_the_lowest_three_branches_in_100_nm_grains": 47, "lattice_thermal_diffusivity_mm2_per_s": 1.1, "isochoric_heat_capacity_MJ_per_m3_K": 2.3, "heat_carriers": {"median_free_path_nm": 10, "median_speed_km_per_s": 2.3, "median_lifetime_ps": 5.0, "percent_of_heat_capacity_that_carries_half_the_heat": 1.3}, "frequency_below_which_heat_is_carried_cm-1": {"50%": 54, "90%": 299}, "percent_of_heat_by_frequency_cm-1": {"0 to 50": 42, "50 to 100": 23, "100 to 150": 12, "150 to 200": 6, "200 to 250": 4, "250 to 300": 3, "300 to 350": 2, "350 to 400": 2, "400 to 450": 2, "450 to 500": 1, "over 500": 4}, "percent_of_heat_by_branch": {"1": 14, "2": 21, "3": 21, "4": 1, "5": 1, "6": 1, "7 to 54": 40}, "modes_that_carry_the_most_heat": [{"branch": 3, "at": "q = (0, 0, 1/7)", "equivalent_wavevectors": 2, "frequency_cm-1": 44, "speed_km_per_s": 5.2, "lifetime_ps": 21, "percent_of_heat": 4.8}, {"branch": 3, "at": "q = (1/5, 0, 0)", "equivalent_wavevectors": 2, "frequency_cm-1": 36, "speed_km_per_s": 4.9, "lifetime_ps": 17, "percent_of_heat": 2.9}, {"branch": 3, "at": "q = (0, 1/5, 0)", "equivalent_wavevectors": 2, "frequency_cm-1": 35, "speed_km_per_s": 4.8, "lifetime_ps": 15, "percent_of_heat": 2.5}, {"branch": 3, "at": "q = (1/5, 1/5, 0)", "equivalent_wavevectors": 4, "frequency_cm-1": 47, "speed_km_per_s": 4.4, "lifetime_ps": 10, "percent_of_heat": 2.4}, {"branch": 2, "at": "q = (1/5, 1/5, 1/7)", "equivalent_wavevectors": 8, "frequency_cm-1": 36, "speed_km_per_s": 2.6, "lifetime_ps": 15, "percent_of_heat": 2.4}, {"branch": 3, "at": "q = (0, 1/5, 1/7)", "equivalent_wavevectors": 4, "frequency_cm-1": 51, "speed_km_per_s": 4.4, "lifetime_ps": 8.9, "percent_of_heat": 2.4}, {"branch": 3, "at": "q = (1/5, 0, 1/7)", "equivalent_wavevectors": 4, "frequency_cm-1": 54, "speed_km_per_s": 4.5, "lifetime_ps": 8.3, "percent_of_heat": 2.2}, {"branch": 3, "at": "q = (1/5, 1/5, 1/7)", "equivalent_wavevectors": 8, "frequency_cm-1": 59, "speed_km_per_s": 4.0, "lifetime_ps": 6.0, "percent_of_heat": 2.2}], "heat_capacity_weighted_anharmonic_linewidth_percent_of_frequency": 3.2, "cubic_forces_at_classical_thermal_displacements_percent_of_harmonic": 15, "four_phonon_percent_of_heat_carrying_phonons_scattering": 11, "tunnelling_percent_of_conductivity": 20}, "ground_state": {"method": "r²SCAN", "program": "dft", "energy_above_hull_meV_per_atom": 1, "magnetic_order": "ferromagnetic", "kind_of_order_is_decided_in_this_method": false}, "notes_on_the_results": {"notes": ["The conductivity would be 11% higher without four-phonon scattering, and unchanged in the relaxation-time approximation.", "Our own correction for the longest sound waves, which phono3py's mesh samples poorly, gives 11% of the conductivity.", "The grains' walls are taken to scatter every phonon. The conductivity in grains includes 0.50 W/(m K) of tunnelling, which was calculated again with the walls' scattering added to the modes' widths. The values by axis within one grain include tunnelling.", "Tunnelling isn't calculated again for the mean values without four-phonon scattering and with one isotope of each element, but is held at 0.50 W/(m K).", "By the fitted force constants, the lowest optical mode at Γ is 75 cm⁻¹, with 86% of its kinetic energy on Ba; and the lowest mode of the waves that double the cell, at q = (0, 0, 1/2), is 52 cm⁻¹, with 69% of its kinetic energy on Ba and 27% on La (27% on La2). A mode can be low because its atoms are heavy, so these shares needn't show which atom is held most loosely.", "A separate calculation of its harmonic spectrum, by frozen waves, found no imaginary mode at its own wavevectors.", "The remaining notes are on the crystal's structure and ground state.", "The magnetic order is undecided, since the lowest states are too close to rank with confidence.", "The gap depends on the order: in r²SCAN and on the same k-points, another state, with opposed spins and no net moment, has a gap that is 0.05 eV wider.", "Without a U, the gap in r²SCAN of a compound with moments on an open d shell can be several times too narrow."]}, "run_times": {"this_property": ["Drawing of randomly displaced supercells: 3 s on 4 vCPUs (Intel Xeon).", "r²SCAN single point, 82 runs (spin-polarised): from 20 s (54 atoms, 2×2×2 k-mesh) to 94 s (90 atoms, 12 k-points) on 16 vCPUs (AMD EPYC), summing to 62 min.", "PBEsol+U single point, 5 runs (18 atoms, spin-polarised): from 10 s (24 k-points, light settings) to 37 s (144 k-points) on 4 vCPUs (AMD EPYC), summing to 91 s.", "PBEsol+U search for the lowest filling of the orbitals, 2 runs (18 atoms, 3×3×3 k-mesh, spin-polarised, light settings): 12 to 13 s each on 4 vCPUs (AMD EPYC).", "PBEsol+U relaxation (18 atoms, 32 k-points, spin-polarised, 6 steps): 34 s on 4 vCPUs (AMD EPYC).", "PBEsol+U single point with band energies, 2 runs (18 atoms, 144 k-points, spin-polarised): 19 s (bands at 43 k-points) and 26 s (bands at 55 k-points) on 16 vCPUs (AMD EPYC).", "PBEsol+U DFPT permittivity and Born charges with their ground state (18 atoms, 96 k-points, further k-points of its own for the field's response, spin-polarised): 62 s on 16 vCPUs (AMD EPYC).", "phono3py and FourPhonon, phonon Boltzmann transport with three-phonon scattering and randomly sampled four-phonon processes, after a fit of force constants to given forces (18 atoms, 350 three-phonon q-points): 3.4 min on 16 vCPUs (AMD EPYC).", "Together these used 18 vCPU-hours."]}}